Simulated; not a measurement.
{"reaction": "SiF3(dmae) → SiF3 + dmae", "what": "Loss of dmae from (2-dimethylaminoethoxy)trifluorosilane as a radical, in the gas", "ligands": {"dmae": "2-dimethylaminoethoxo"}, "about": "Each species is calculated as one uncharged molecule in vacuum, in its lowest form found, whatever its form in a real solid, liquid or vapour. Molecules are chosen to fill series, and some have never been made.", "series": ["Loss of X from SiF3X as a radical, in the gas", "Loss of dmae from Si(dmae)Z3 as a radical, in the gas"], "method": {"program": "The DFT code, in Gaussian basis sets, with all electrons and scalar relativity (X2C).", "structures": "Shapes, conformers and spins were searched with the learned potential OrbMol-v2. The lowest few of each spin were then relaxed in PBE0-D3(BJ), which also gave the harmonic vibrations. That used x2c-TZVPPall on C and H, and the energies' basis on other atoms.", "energies": "Single points on those structures, each with a search for lower electronic states, in x2c-TZVPPall (quadruple zeta from K on) with added diffuse functions, and with no counterpoise correction. Open shells are unrestricted, and so is a singlet where that lowers it. Each species has the spin that is lowest in ωB97M-V, which is the main method. ωB97M(2) is a double hybrid.", "CCSD(T)": "On restricted Hartree–Fock orbitals, in x2c-TZVPPall, plus MP2's change on going to x2c-QZVPPall with added diffuse functions. Hf to Hg instead have cc-pwCVTZ-PP and cc-pwCVQZ-PP, with core potentials. The valence is correlated, with any shells just under it, and the rest is frozen. It isn't extrapolated to a complete basis.", "thermal_terms": "An ideal gas at 1 bar, of rigid rotors with PBE0-D3(BJ)'s unscaled harmonic vibrations. The entropy of modes under about 100 cm⁻¹ is damped by Grimme's formula. Only one conformer counts, so entropies and free energies of floppy molecules are rough. All the methods share these terms, and the spin–orbit shift.", "charges_and_bond_orders": "Intrinsic charges and spin populations come from the DFT code's own form of intrinsic atomic orbitals, and bond orders are Wiberg–Mayer indices in similar orbitals.", "spin_orbit_coupling": "Only degenerate radicals' first-order lowering is counted, from their PBE0 orbitals, or for a free atom from the DFT code's built-in PBE atom."}, "check_against_measurements": "This reaction counts as unchecked, as the check had too few cases like it. On 36 measured main-group bond enthalpies (nearly all to H, halogens or alkyls, and none of them to Ga or In), ωB97M-V is off by a mean of 10 kJ/mol (3.1%), and passes the marks that were set beforehand.", "check_of_the_search": "Of 139 random reactions that were searched again, with 2.5 times the effort and other random starts, 0 of 263 species and 2 of 32 saddles came out over 4 kJ/mol lower. The largest fall in a barrier was 41 kJ/mol (13%). The reaction enthalpies moved by a mean of 0.1 kJ/mol (0.04%). That leaves out 1 whose repeat hadn't ended.", "products_less_reactants": {"enthalpy_at_298_K_kJ_per_mol": {"ωB97M-V": 550.3, "PBE0-D3(BJ)": 507.1, "r²SCAN-D4": 491.6, "ωB97M(2)": 547.4, "CCSD(T)": 557.8}, "agreement": "The 5 values agree on its sign. They span 66 kJ/mol, or 12% of ωB97M-V's.", "its_parts_kJ_per_mol": {"ωB97M-V electronic energy": 568.2, "spin–orbit shift": 0.0, "PBE0-D3(BJ) zero-point energy": -22.3, "heating to 298 K": 4.4}, "PBE0-D3(BJ)_entropy_at_298_K_J_per_mol_K": 217, "ωB97M-V_Gibbs_energy_at_1_bar_kJ_per_mol": {"298 K": 486, "500 K": 441, "700 K": 398}, "D3(BJ)_dispersion's_part_of_PBE0's_value_kJ_per_mol": 16.8}, "the_broken_bond_in_PBE0-D3(BJ)": {"ligand": "dmae", "binds": "by 2 of its 2 possible donor atoms", "distances_Å": {"Si–O": 1.64, "Si–N": 2.206}, "sum_of_those_bonds'_orders": 1.07, "ligand's_intrinsic_charge_e": -0.23, "ligand's_Bader_charge_e": -0.73, "electronic_energy_to_part_the_unrelaxed_fragments_kJ_per_mol": 589, "their_relaxation_afterwards_kJ_per_mol": {"the rest": -24, "the ligand": -41}}, "ceilings_on_the_rate": {"method": "A rough ceiling, as no path was searched: the equilibrium constant, times the rate at which the two products would rejoin if every collision of hard spheres 5 Å across did so, and at most kT/h. A barrier to rejoining, a change of spin or the need to line up makes the real rate lower, perhaps by powers of ten. It's the forward rate alone, in the high-pressure limit, so a small molecule at a reactor's pressure can be far slower, and a surface far faster. The rates aren't checked against measurements, and an error of 10 kJ/mol changes one 8-fold at 300 °C. The methods share their entropies, whose error can be tenfold too, and isn't in the spread.", "200 °C": {"log10_of_the_rate_per_s": {"ωB97M-V": -39.6, "PBE0-D3(BJ)": -34.8, "r²SCAN-D4": -33.1, "ωB97M(2)": -39.3, "CCSD(T)": -40.4}, "spread_across_methods_in_powers_of_ten": 7.3, "in_ωB97M-V": {"set_by": "the products' parting", "ΔH_kJ_per_mol": 550, "log10_of_the_prefactor_of_exp(−ΔH/RT)_per_s": 21.1}}, "300 °C": {"log10_of_the_rate_per_s": {"ωB97M-V": -29.0, "PBE0-D3(BJ)": -25.1, "r²SCAN-D4": -23.7, "ωB97M(2)": -28.8, "CCSD(T)": -29.7}, "spread_across_methods_in_powers_of_ten": 6.0, "in_ωB97M-V": {"set_by": "the products' parting", "ΔH_kJ_per_mol": 549, "log10_of_the_prefactor_of_exp(−ΔH/RT)_per_s": 21.0}}, "400 °C": {"log10_of_the_rate_per_s": {"ωB97M-V": -21.6, "PBE0-D3(BJ)": -18.3, "r²SCAN-D4": -17.1, "ωB97M(2)": -21.4, "CCSD(T)": -22.2}, "spread_across_methods_in_powers_of_ten": 5.1, "in_ωB97M-V": {"set_by": "the products' parting", "ΔH_kJ_per_mol": 548, "log10_of_the_prefactor_of_exp(−ΔH/RT)_per_s": 20.9}}}, "species": [{"species": "SiF3(dmae)", "name": "(2-dimethylaminoethoxy)trifluorosilane", "formula": "C4H10F3NOSi", "spin": "singlet", "starts_relaxed": {"by the learned potential": 24, "by DFT, until clearly higher": 1}, "in_PBE0-D3(BJ)": {"bonds_to_the_centre": [{"ligand": "F", "count": 3, "distances_Å": {"Si–F": 1.601}, "bond_order": 0.63, "relaxed_force_constant_N_per_m": 486, "ligand's_intrinsic_charge_e": -0.58}, {"ligand": "dmae", "count": 1, "binds": "by 2 of its 2 possible donor atoms", "distances_Å": {"Si–O": 1.64, "Si–N": 2.206}, "sum_of_those_bonds'_orders": 1.07, "ligand's_intrinsic_charge_e": -0.23}], "angles_degrees": {"F–Si–F": [97, 99, 114], "F–Si–N": [83, 84, 177], "F–Si–O": [96, 118, 124], "N–Si–O": [82]}, "centre's_charge_e": {"intrinsic": 1.95, "Bader": 3.3}, "dipole_moment_D": 6.62, "highest_filled_level_eV": -8.4, "orbital_gap_eV": 7.94, "zero_point_energy_kJ_per_mol": 412.7, "entropy_at_298_K_J_per_mol_K": 421, "strongest_harmonic_infrared_bands_[cm⁻¹,km/mol]": [[864, 283], [893, 141], [933, 212], [1183, 129], [3034, 79]], "atoms_Å": "Si 0.000 0.000 0.000; F 0.808 0.657 -1.216; F 0.542 0.982 1.141; F 0.696 -1.439 0.006; O -1.483 0.124 -0.690; C -2.635 -0.514 -0.214; C -2.246 -1.479 0.891; N -1.197 -0.819 1.662; C -1.751 0.265 2.478; C -0.481 -1.756 2.524; H -3.344 0.239 0.144; H -3.115 -1.051 -1.036; H -1.816 -2.384 0.459; H -3.102 -1.761 1.514; H -2.510 -0.124 3.165; H -0.950 0.729 3.046; H -2.199 1.027 1.843; H -0.098 -2.582 1.931; H 0.359 -1.241 2.989; H -1.140 -2.143 3.309"}}, {"species": "SiF3", "name": "silicon trifluoride", "formula": "F3Si", "spin": "doublet", "⟨S²⟩_in_ωB97M-V": 0.751, "starts_relaxed": {"by the learned potential": 16, "by DFT, until clearly higher": 3}, "in_PBE0-D3(BJ)": {"bonds_to_the_centre": [{"ligand": "F", "count": 3, "distances_Å": {"Si–F": 1.581}, "bond_order": 0.73, "relaxed_force_constant_N_per_m": 555, "ligand's_intrinsic_charge_e": -0.54}], "angles_degrees": {"F–Si–F": [108]}, "centre's_charge_e": {"intrinsic": 1.63, "Bader": 2.55}, "centre's_intrinsic_spin_population": 0.83, "dipole_moment_D": 1.11, "highest_filled_level_eV": -7.92, "orbital_gap_eV": 4.48, "zero_point_energy_kJ_per_mol": 22.1, "entropy_at_298_K_J_per_mol_K": 283, "strongest_harmonic_infrared_bands_[cm⁻¹,km/mol]": [[282, 20], [399, 58], [826, 75], [954, 371]], "atoms_Å": "Si 0.000 0.000 0.000; F -1.015 0.765 0.940; F -0.079 0.652 -1.438; F 1.459 0.234 0.562"}}, {"species": "dmae", "name": "2-dimethylaminoethoxyl radical", "formula": "C4H10NO", "smiles": "CN(C)CC[O]", "spin": "doublet", "⟨S²⟩_in_ωB97M-V": 0.758}], "run_times": ["search over shapes, conformers and spins, with the learned potential OrbMol-v2, 3 runs (4 to 20 atoms): 37 to 80 s each on 4 vCPUs (AMD EPYC).", "PBE0-D3(BJ) relaxations and vibrations, in the DFT code (20 atoms): 169 s on 8 vCPUs (AMD EPYC).", "single points in four functionals, with PBE0's charges and bond orders, in the DFT code (20 atoms): 127 s on 8 vCPUs (AMD EPYC).", "PBE0-D3(BJ) relaxations and vibrations, in the DFT code, 2 runs (4 to 16 atoms): 34 to 90 s each on 4 vCPUs (AMD EPYC).", "single points in four functionals, with PBE0's charges and bond orders, in the DFT code, 2 runs (4 to 16 atoms): 13 to 119 s each on 4 vCPUs (AMD EPYC).", "CCSD(T) in a triple-zeta basis, and MP2 in a quadruple-zeta one, in the DFT code (20 atoms): 460 s on 32 vCPUs (AMD EPYC).", "CCSD(T) in a triple-zeta basis, and MP2 in a quadruple-zeta one, in the DFT code (4 atoms): 16 s on 4 vCPUs (AMD EPYC).", "CCSD(T) in a triple-zeta basis, and MP2 in a quadruple-zeta one, in the DFT code (16 atoms): 837 s on 16 vCPUs (AMD EPYC).", "PBE0-D3(BJ) single points of the two unrelaxed fragments, in the DFT code (16 atoms): 17 s on 4 vCPUs (AMD EPYC)."]}